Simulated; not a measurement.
{"formula": "SnO", "space_group": "Pmn2_1", "property": "second-order optical susceptibility", "method": {"name": "r²SCAN perturbation theory to third order, for the electrons at low frequency with the ions held, on the structure from r²SCAN+rVV10", "program": "The DFT code, with our own scripts for the figures over directions", "known_error": "In our tests on 17 crystals with gaps over 1.5 eV in r²SCAN, a main entry was typically 15% from the one measured with infrared light and at worst 3 times it, in NaNO₂, and small entries were far rougher."}, "notes": ["The response has local fields but no excitons, and keeps r²SCAN's own gap, which is about 1.8 eV on its k-mesh, though a mesh can miss the band edges.", "d is half of χ⁽²⁾, in Voigt's notation with x, y and z along a, b and c. Symmetry, and Kleinman's at low frequency, gives the entries that aren't listed, and all change sign in the inverted crystal.", "A powder's d is Kurtz and Perry's root mean square over orientations, which ignores phase matching. The largest d is a size, without its sign.", "Where a cation has a lone pair, as Pb, Bi and Sn can, r²SCAN can greatly overstate the polar distortion, as it did in PbTiO₃ and Sn₂P₂S₆.", "The values leave out spin–orbit coupling.", "The remaining notes are on the crystal's structure and ground state.", "A real form can lie above another if it is made at high pressure or temperature. DFT can also misrank two forms, as r²SCAN puts rutile above anatase, and hcp Co above bcc.", "The gap in r²SCAN+rVV10 is typically 20 to 30% too narrow, by our tests."], "caution": "The crystal's structure or ground state is in some doubt; see the notes after the results.", "values": {"powder_d_pm_per_V": 9.09, "largest_d_with_pump_and_harmonic_polarised_alike_pm_per_V": 16.1, "light_polarised_for_that_d": "at θ = 54° from z and φ = 0° from x", "d_pm_per_V": {"d31": -13.9, "d33": -0.59, "d32": -0.57}, "refractive_indices_for_light_polarised": {"along a": 2.728, "along b": 2.434, "along c": 2.371}, "miller_ratio_pm_per_V": 0.06}, "measured": ["Measured on SnO (P4/nmm): refractive index 2.78 (at 589 nm)."], "structure": {"cell": {"a": 3.303, "b": 5.757, "c": 4.001}, "sites": [["Sn", "2a", 0, 0.2295, 0], ["O", "2a", 0, 0.8936, 0.2156]], "relaxed_in": "r²SCAN+rVV10", "starting_structure": "a calculated one from the Materials Project"}, "ground_state": {"method": "r²SCAN+rVV10", "program": "dft", "energy_above_hull_meV_per_atom": 130, "magnetic_order": "none"}, "notes_on_the_results": {"notes": ["Miller's ratio is the powder's d over the cube of the mean linear susceptibility. The run bounds its own numerical error at 0.07 pm/V in an entry of d.", "The remaining notes are on the crystal's structure and ground state.", "Another structure of this formula, a measured one (COD 1100021) in space group P4/nmm, lies 91 meV per atom below the crystal."]}, "run_times": {"this_property": ["r²SCAN DFPT Raman tensors and χ⁽²⁾ with their ground state (4 atoms, 168 k-points, 480-point k-mesh for the density and further k-points of its own for the field's response): 31 s on 16 vCPUs (AMD EPYC)."]}}